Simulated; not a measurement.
{"formula": "CaIr6Ga12", "space_group": "R-3m", "property": "plasma frequency and Fermi velocity", "method": {"name": "r²SCAN", "program": "The DFT code and BoltzTraP2 26.3.1", "known_error": "In our tests on 28 metals, its plasma frequencies missed the measured ones by 13% in the median and were mostly too high, most of all in the magnets Fe and FeSn, at 1.7 and 2.6 times the measured."}, "notes": ["BoltzTraP2 interpolated the bands from 580 irreducible k-points. The sums over the Fermi surface are at 300 K, without spin–orbit coupling. The plasma frequency is Drude's, unscreened. All electrons are taken to have one mean free path λ, which isn't calculated. Correlations that make electrons heavier are left out."], "structure": {"cell": {"a": 11.442, "c": 8.5}, "sites": [["Ca", "3a", 0, 0, 0], ["Ir", "18h", 0.1372, 0.8628, 0.5894], ["Ga", "18g", 0.3832, 0, 0.5], ["Ga", "18h", 0.0937, 0.9063, 0.3121]], "relaxed_in": "r²SCAN", "starting_structure": "a calculated one from the Alexandria database"}, "values": {"plasma_frequency_eV": 3.48, "rms_fermi_velocity_1e5_m_per_s": 5.08, "resistivity_times_mean_free_path_1e-16_ohm_m2": 22.7, "lowest_plasma_frequency_eV": 3.08, "highest_plasma_frequency_eV": 3.67, "resistivity_times_mean_free_path_along_best_axis_1e-16_ohm_m2": 21.6, "resistivity_times_mean_free_path_along_worst_axis_1e-16_ohm_m2": 25.3}, "ground_state": {"method": "r²SCAN", "program": "dft", "energy_above_hull_meV_per_atom": 85, "magnetic_order": "none"}, "notes_on_the_results": {"notes": ["The plasma frequency is 3.67 eV in the ab plane and 3.08 along c, with a root mean square of 3.48. On their own k-mesh, these sums have 0.30 states per eV and atom at the Fermi level.", "The resistivity times λ is 21.6 × 10⁻¹⁶ Ω m² in the ab plane and 25.3 along c, with a harmonic mean of 22.7."]}, "run_times": {"this_property": ["r²SCAN single point with band energies, 7 runs (19 atoms, 175 k-points): from 21 s (bands at 34 k-points) to 90 s (bands at 320 k-points) on 16 vCPUs (Intel Xeon), summing to 6.8 min.", "BoltzTraP2, band interpolation and Boltzmann transport, 4 runs (19 atoms): from 5 s (6 bands, 34 irreducible k-points) to 5 s (7 bands, 580 irreducible k-points) on 4 vCPUs (Intel Xeon), summing to 20 s.", "Together these used 1.8 vCPU-hours."]}}